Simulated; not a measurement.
{"formula": "Ca2ZnRhO6", "space_group": "P2_1/c", "property": "refractive index and optical absorption", "method": {"name": "r²SCAN by independent particles, moved to HSE06's gap, without excitons, local fields, phonons or spin–orbit coupling", "program": "dft", "known_error": "We have no test on magnets, and in our tests on 54 other crystals with direct gaps over 1.2 eV, it missed the refractive index measured below the gap by 3% on average."}, "notes": ["The onsets share the error of HSE06's gap. In our one test on a magnet of a 4d or 5d metal HSE06's gap was about 2 eV wider than the measured one, and in 44 magnetic insulators of 3d metals it missed by 0.7 eV on average.", "The remaining notes are on the crystal's structure and ground state.", "r²SCAN can choose the wrong magnetic order, or give one to a crystal that really has none."], "caution": "Some of these results are doubtful; see the notes after them.", "structure": {"cell": {"a": 5.368, "b": 5.578, "c": 9.321, "beta": 125.13}, "sites": [["Ca", "4e", 0.2342, 0.0614, 0.7487], ["Zn", "2a", 0, 0, 0], ["Rh", "2d", 0.5, 0, 0.5], ["O", "4e", 0.1618, 0.1919, 0.4534], ["O", "4e", 0.2613, 0.7124, 0.4489], ["O", "4e", 0.3515, 0.0286, 0.2568]], "relaxed_in": "r²SCAN", "starting_structure": "a calculated one from the Alexandria database"}, "values": {"refractive_index_at_long_wavelengths": 3.16, "electronic_permittivity": 9.97, "refractive_index_at_589_nm": 2.74, "refractive_index_at_589_nm_by_polarisation": {"at 8° from b": 2.55, "nearly perpendicular to the bc plane": 2.82, "at 8° from c": 2.89}, "birefringence_at_long_wavelengths": 0.111, "birefringence_at_589_nm": 0.343, "abbe_number": null, "onset_of_direct_absorption_at_1_per_μm_eV": 1.49, "onset_above_band_gap_eV": 0.2, "onset_of_direct_absorption_at_10_per_μm_eV": 1.57, "direct_absorption_at_589_nm_per_μm": 55, "efficiency_of_an_ideal_solar_cell_0.5_μm_thick_by_direct_absorption_percent": 27.6}, "ground_state": {"method": "r²SCAN", "program": "dft", "energy_above_hull_meV_per_atom": 44, "magnetic_order": "antiferromagnetic"}, "notes_on_the_results": {"notes": ["Every transition is moved up by 0.87 eV, which makes the least direct gap 1.35 eV, as in HSE06. The band gap in HSE06 is 1.30 eV, and without phonons nothing is absorbed between the two.", "The transition across r²SCAN's least direct gap is forbidden or nearly so: its Kane energy 2|p|²/m is under 0.01 eV. No transition at that point up to 3.0 eV higher has a mean Kane energy of 1 eV.", "The polarisations' onsets lie close together: their spread, from where one reaches 1 per μm to where all do, is 0.04 eV.", "Up to 8 eV, the mean ε₂, smoothed by 0.1 eV, has peaks of 19 at 1.9 eV and 7.5 at 5.1 eV.", "Light of 589 nm lies above the direct gap, so the index there is the real part of a complex one, which we haven't tested and which can change fast with the wavelength. The mean index doesn't rise from 656 nm to 486, where it is 4.35 and 2.25, so it has no Abbe number.", "Sunlight (AM1.5G) offers 35.9 mA/cm² above the band gap of 1.30 eV, of which a film 500 nm thick on a mirror, with no reflection at its front, absorbs 30.1 by direct transitions. With only the radiative loss of a perfect absorber with that gap, a film's efficiency would be 27.6%. That is as uncertain as the absorption near the edge.", "The shift exceeds the gap that it corrects, so the strength of the absorption near the edge is uncertain. Where that absorption is strong, the index is uncertain too, even at long wavelengths. In a magnet one shift for all transitions is crude, and those within an ion's own shell, which colour many such crystals, are missing. Its magnetic order, with its orbitals, has less symmetry than the given structure, and so adds to any difference between polarisations. Domains, or warmth, would average that part out.", "HSE06 can hold up moments and open a false gap in a compound of a 4d or 5d metal that is really a metal, as many ruthenates and molybdates are.", "The remaining notes are on the crystal's structure and ground state.", "Without a U, the gap in r²SCAN of a compound with moments on an open d shell can be several times too narrow.", "The ground state leaves out spin–orbit coupling, which is strong on Rh, and can change or remove the moments, and with them the order and any gap."]}, "run_times": {"this_property": ["HSE06 single point with band energies (40 atoms, 16 k-points, bands at 1 k-point, spin-polarised): 54 s on 32 vCPUs (AMD EPYC).", "r²SCAN single point with independent-particle optics (40 atoms, 96 k-points, 335 bands, k·p interpolation between the k-points, spin-polarised): 5.4 min on 16 vCPUs (AMD EPYC).", "r²SCAN single point with independent-particle optics (40 atoms, 96 k-points, 1 k-point for the optics, 105 empty bands, spin-polarised): 86 s on 16 vCPUs (AMD EPYC).", "Together these used 2.3 vCPU-hours."]}}